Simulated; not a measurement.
{"formula": "CrAm2TaO6", "space_group": "C2/m", "property": "electric field gradients and quadrupole couplings", "method": {"name": "r²SCAN+U (U = 1 eV on Cr)", "program": "dft", "known_error": "In our tests on 74 crystals, none a known magnet or with a U, 83 quadrupole couplings lay typically 10% from the measured ones, but small ones can be far off, and in four salts with nearly degenerate d orbitals Fe's Mössbauer splittings were mostly 1.6 to 3 times too large."}, "notes": ["The gradients are for atoms at rest. Vzz is the tensor's principal value of largest size. A coupling is the size of eQVzz/h, for the isotope's tabulated quadrupole moment Q (Stone, IAEA, INDC(NDS)-0833, 2021). A site's number counts its element's sites in the structure's order.", "Spin–orbit coupling is left out, which can move the gradients at and beside Am and Ta. In our tests it moved some heavy elements' by next to nothing, and Bi's in Bi₂Se₃ by over half.", "The gradients are those of the magnetic state, whose order, uneven filling of the orbitals or slight distortion can give a site a gradient or an asymmetry that the structure's symmetry forbids. Where it makes a site's atoms differ, the largest is given. An NQR line leaves out the hyperfine field of that order, which would split it.", "The remaining notes are on the crystal's structure and ground state.", "Nearly all the compounds of Am from which the hull is built are copies of like elements' compounds, so a missing competing phase is likelier than usual.", "A partly filled 5f shell has several states in r²SCAN, and a calculation can end in one that is up to 0.1 eV per atom above the lowest, with another gap and another ranking of the magnetic orders. In our tests against measurement, r²SCAN bound trivalent americium too weakly, by about 0.8 eV for each Am atom, and tetravalent by 0.4. So it can make americium divalent where it really isn't.", "The ground state's moments on americium are the spins alone, without the orbital moments that spin–orbit coupling brings. In trivalent americium, the usual kind, the orbital moment cancels the spin, so americium may really have no moment.", "r²SCAN puts the filled 5f levels of americium too high and the empty ones too low, which can close a gap, and then makes its magnetic order unreliable.", "r²SCAN+U can choose the wrong magnetic order, or give one to a crystal that really has none."], "caution": "Some of these results are doubtful; see the notes after them.", "values": {"sites": {"Cr": {"Vzz_1e21_V_per_m2": -0.14, "asymmetry": 0.32, "isotope": "53Cr", "quadrupole_coupling_size_MHz": 0.516, "highest_NQR_line_MHz": 0.262}, "Am": {"Vzz_1e21_V_per_m2": null}, "Ta": {"Vzz_1e21_V_per_m2": 2.91, "asymmetry": 0.76, "isotope": "181Ta", "quadrupole_coupling_size_MHz": 223, "highest_NQR_line_MHz": 44.8}, "O1": {"Vzz_1e21_V_per_m2": 2.54, "asymmetry": 0.63, "Vzz_axis": "towards a neighbouring Cr", "isotope": "17O", "quadrupole_coupling_size_MHz": 1.57, "highest_NQR_line_MHz": 0.442}, "O2": {"Vzz_1e21_V_per_m2": 2.44, "asymmetry": 0.2, "Vzz_axis": "towards a neighbouring Cr", "isotope": "17O", "quadrupole_coupling_size_MHz": 1.51, "highest_NQR_line_MHz": 0.45}}}, "structure": {"cell": {"a": 9.639, "b": 5.553, "c": 5.616, "beta": 125.51}, "sites": [["Cr", "2a", 0, 0, 0], ["Am", "4i", 0.2513, 0, 0.7591], ["Ta", "2d", 0, 0.5, 0.5], ["O", "4i", 0.2497, 0, 0.3143], ["O", "8j", 0.0347, 0.2493, 0.7849]], "relaxed_in": "r²SCAN+U (U = 1 eV on Cr)", "starting_structure": "a guess, made by putting other elements into another crystal's structure, with its cell estimated from like compounds, by learned potentials and a fit to DFT's volumes"}, "ground_state": {"method": "r²SCAN+U", "program": "dft", "energy_above_hull_meV_per_atom": 31, "magnetic_order": "ferrimagnetic"}, "notes_on_the_results": {"notes": ["In 10²¹ V/m², Vzz comes out as −15.0 (asymmetry 0.61) at Am. That isn't given as a value, since the f shell may be partly filled, and this calculation can't be relied on for which of its orbitals are filled.", "By Löwdin's projections, O1's p orbital along the axis of Vzz holds 1.61 electrons, and the two across it 1.67 each on average; O2's p orbital along the axis of Vzz holds 1.61 electrons, and the two across it 1.67 each on average. These counts move charge from anions to cations, so they compare only between sites with like neighbours, and to about 0.03 electron. In our tests an imbalance of under 0.2 electron followed the gradient poorly.", "At Cr and Ta, a coarser mesh of k-points may change the gradient by up to a quarter, or by 0.04 × 10²¹ V/m² where it is small.", "The remaining notes are on the crystal's structure and ground state.", "The lowest calculated mixture of competing phases rests on the fitted energy of Cr, with which that metal's compounds are usually off by 0.1 eV for each of its atoms, and seldom by over 0.3. Alloys and other metal-rich compounds of Cr are left out in r²SCAN+U, and one of them might lower the mixture.", "The electrons with a U may settle in several states, and this is the lowest that a search found in this cell.", "The crystal comes out as a metal with its U, which suits insulators: a U favours moments, and an order of charges or orbitals that would open a gap can be missed.", "Spin–orbit coupling takes the ground state's density of states at the Fermi level from 0.08 to 0.05 per eV per atom."]}, "run_times": {"this_property": ["r²SCAN+U single point with electric field gradients, 2 runs (10 atoms, spin-polarised): 1.9 min (1,536 k-points) and 3.0 min (15×15×15 k-mesh) on 16 vCPUs (Intel Xeon).", "r²SCAN+U single point (10 atoms, 700 k-points, spin-polarised): 67 s on 16 vCPUs (Intel Xeon).", "Together these used 96 vCPU-minutes."]}}